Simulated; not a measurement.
{"formula": "CuInGeS4", "space_group": "I-4", "property": "Pockels effect", "method": {"name": "r²SCAN perturbation theory for χ⁽²⁾, the Raman tensors, the Born charges and the vibrations at Γ, in a clamped cell at 0 K and at low optical frequency", "program": "The DFT code, with our own scripts for combining those by Veithen, Gonze and Ghosez's formula", "known_error": "In our tests on ten bulk crystals with gaps over 1.5 eV in r²SCAN, a main entry was typically 16% from the measured one and 0.6 to 1.3 times it, but three or four times off against films of AlN and GaN, and other entries were rougher."}, "notes": ["r is in Voigt's notation, with x, y and z along a, b and c. Symmetry gives the entries that aren't listed, and all change sign in the inverted crystal.", "Each largest value is over all polarisations of the light and directions of the field. The field's sense, which isn't given, is the one that makes r positive, and its parts' signs follow that.", "A field E changes the refractive index n by −n³rE/2.", "Copper's filled 3d levels lie too high in r²SCAN, which often makes the gap far too narrow, so the electrons' response may be several times too large.", "The remaining notes are on the crystal's structure and ground state.", "r²SCAN puts Cu's and Ag's filled d levels too high, so such a compound's gap is typically 0.6 to 1.1 eV too narrow, and can close."], "structure": {"cell": {"a": 5.573, "c": 10.092}, "sites": [["Cu", "2a", 0, 0, 0], ["In", "2b", 0, 0, 0.5], ["Ge", "2c", 0, 0.5, 0.25], ["S", "8g", 0.2264, 0.2444, 0.1342]], "relaxed_in": "r²SCAN", "starting_structure": "a calculated one from the Materials Project"}, "values": {"largest_r_pm_per_V": 5.54, "largest_n3r_pm_per_V": 95.3, "largest_n3r_over_the_permittivity_along_the_field_pm_per_V": 10.2, "of_the_largest_r": {"light_polarised": "at θ = 53° from z and φ = 20° from x", "field": "at θ = 58° from z and φ = 21° from x", "electrons_part_pm_per_V": 4.6, "ions_part_pm_per_V": 0.94, "clamped_permittivity_along_the_field": 9.38, "vibrations_that_give_most": [{"frequency_cm-1": 304, "part_pm_per_V": 0.31, "kinetic_energy": "77% on S and 16% on In"}, {"frequency_cm-1": 84, "part_pm_per_V": 0.3, "kinetic_energy": "44% on Cu, 36% on S and 16% on In"}, {"frequency_cm-1": 217, "part_pm_per_V": 0.27, "kinetic_energy": "66% on S, 19% on Cu and 11% on Ge"}]}, "r_pm_per_V": {"r51": -3.68, "r13": -3.46, "r41": -3.24, "r63": -2.96}, "electrons_parts_pm_per_V": {"r51": -3.67, "r13": -3.73, "r41": -1.84, "r63": -1.87}, "ions_parts_pm_per_V": {"r51": -0.01, "r13": 0.27, "r41": -1.41, "r63": -1.09}, "refractive_indices_for_light_polarised": {"across c": 2.575, "along c": 2.594}}, "ground_state": {"method": "r²SCAN", "program": "dft", "energy_above_hull_meV_per_atom": 0, "magnetic_order": "none"}, "notes_on_the_results": {"notes": ["The electrons' response keeps r²SCAN's own gap, which is about 1.6 eV on its k-mesh, though a mesh can miss the band edges. The cell is clamped, as above its acoustic resonances, so the part that a piezoelectric strain adds is left out.", "The product n³r is largest for about the same light and field as r.", "The ratio of n³r to the clamped permittivity along the field is largest for about the same light and field as r."]}, "run_times": {"this_property": ["r²SCAN DFPT Raman tensors and χ⁽²⁾ with their ground state (7 atoms, 4×4×4 k-mesh, 7×7×7 k-mesh for the density and further k-points of its own for the field's response): 1.8 min on 16 vCPUs (AMD EPYC).", "r²SCAN DFPT Γ-point phonons, permittivity and Born charges with their ground state (7 atoms, 5×5×5 k-mesh, further k-points of its own for the field's response): 27 s on 16 vCPUs (AMD EPYC).", "Together these used 36 vCPU-minutes."]}}